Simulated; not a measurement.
{"formula": "CaWF5", "space_group": "C2/c", "property": "effective masses", "method": {"name": "r²SCAN+U without spin–orbit coupling or phonons, as the bare bands' conductivity masses, averaged over each edge's carriers at 300 K", "program": "The DFT code and BoltzTraP2 26.3.1"}, "notes": ["A carrier's mass is the harmonic mean over directions.", "The distance to the next band is the least at one k-point, among the states within 0.1 eV of the edge.", "Spin–orbit coupling on its heavy atoms can change the masses markedly.", "The moments are held in their order, which a real crystal may have lost at 300 K. Another order, even of nearly the same energy, can halve or double a heavy mass.", "Values are capped at 50 mₑ. A heavier mass is only rough, and the interpolation's noise can make it far too light.", "These masses can depend strongly on the U, and with the same U two codes differed by a quarter in one of our tests. Real carriers in such a crystal may hop as small polarons, which are left out.", "Coordinates of k are in the reciprocal axes of the conventional cell.", "The remaining notes are on the crystal's structure and ground state.", "The gap in r²SCAN+U may be too narrow, but a U on Mo or W can also open a gap in a crystal that is really a metal.", "The magnetic orders were compared without spin–orbit coupling, which is strong on W, and can change which is lowest.", "r²SCAN+U can choose the wrong magnetic order, or give one to a crystal that really has none."], "caution": "Some of these results are doubtful; see the notes after them.", "structure": {"cell": {"a": 9.248, "b": 6.797, "c": 7.78, "beta": 113.97}, "sites": [["Ca", "4e", 0, 0.4656, 0.25], ["W", "4a", 0, 0, 0], ["F", "4e", 0, 0.1133, 0.25], ["F", "8f", 0.0087, 0.3036, 0.9701], ["F", "8f", 0.2406, 0.0286, 0.627]], "relaxed_in": "r²SCAN+U (U = 3 eV on W)", "starting_structure": "a calculated one from the Alexandria database"}, "values": {"electron_mass_mₑ": 0.69, "electron_masses_by_direction_mₑ": {"along c": 0.59, "along b": 0.68, "normal to the bc plane": 0.84}, "electron_density_of_states_mass_mₑ": 0.68, "effective_density_of_conduction_states_at_300_K_per_cm3": 1.4e+19, "conduction_bottom_at": "Γ", "distance_to_the_next_conduction_band_of_its_spin_eV": 0.82, "hole_mass_mₑ": 49, "hole_masses_by_direction_mₑ": {"along b": 26, "along a": 46, "normal to the ab plane": "over 50"}, "hole_density_of_states_mass_mₑ": 19, "effective_density_of_valence_states_at_300_K_per_cm3": 2.2e+21, "valence_top_at": "zone-boundary point k = (1, 0, −0.5)", "distance_to_the_next_valence_band_of_its_spin_eV": 0.24}, "ground_state": {"method": "r²SCAN+U", "program": "dft", "energy_above_hull_meV_per_atom": 49, "magnetic_order": "antiferromagnetic"}, "notes_on_the_results": {"notes": ["Holes, whose edge lies at the zone-boundary point k = (1, 0, −0.5): 26.4 mₑ along b, 45.6 along a and 570 normal to the ab plane, with a harmonic mean of 48.7. Their density-of-states mass, with all bands and valleys, is 19.5 mₑ. At the edge's own wavevector, the next band of its spin lies 0.32 eV lower. Among the states within 0.1 eV of the edge, that vertical distance falls to about 0.24 eV.", "The remaining notes are on the crystal's structure and ground state.", "The lowest calculated mixture of competing phases rests on the fitted energy of W, with which that metal's compounds are usually off by 0.1 eV for each of its atoms, and seldom by over 0.3. Alloys and other metal-rich compounds of W are left out in r²SCAN+U, and one of them might lower the mixture.", "In rougher runs, whose k-points may differ, another magnetic order lies only 2.2 meV per W above the one that is given, and has a gap in r²SCAN+U that is about 0.3 eV narrower."], "on_the_method": {"known_error": "We have no test on magnets or on bands as narrow as its holes', whose masses depend strongly on the functional and the U, and whose real carriers often hop as small polarons."}}, "run_times": {"this_property": ["r²SCAN+U single point with band energies, 5 runs (14 atoms, 192 k-points, spin-polarised): from 20 s (bands at 174 k-points) to 47 s (bands at 264 k-points) on 16 vCPUs (AMD EPYC), summing to 2.8 min.", "BoltzTraP2, band interpolation and Boltzmann transport (14 atoms, 6 bands, 521 irreducible k-points): 12 s on 4 vCPUs (AMD EPYC).", "Together these used 45 vCPU-minutes."]}}